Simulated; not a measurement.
{"material": "amorphous Hf₆₇Si₁₆Ti₉Zr₈ oxide", "family": "amorphous high-κ oxides", "design": {"base": "Hf", "second": "Zr", "second_percent": 8, "third": "Si", "third_percent": 16, "fourth": "Ti", "fourth_percent": 9, "nitrogen": 0}, "nominal_atomic_percent": {"Hf": 22.33, "O": 66.67, "Si": 5.33, "Ti": 3.0, "Zr": 2.67}, "method": "One cell of this glass, which learned potentials quenched from the melt and DFT then relaxed. One cell's values scatter about the glass's. Springs kept the hot anions from pairing. So fast a quench leaves more disorder than a real glass has, and the composition may really crystallise or unmix. VASP then calculated the cells in r²SCAN+rVV10 at one k-point, without spin. A cell counts as relaxed if no force is over 0.15 eV/Å. A learned potential proposes how the ions follow a strain or a field, and directions in which it slides are pinned. That can leave one cell's modulus a fifth too high. The moduli are Voigt's averages, an upper bound. Neighbours are counted within 1.32 times the cation's usual distance to its three nearest anions, and their means are over the cations. The mean bond length averages each kind of bond's median. The formation energy is from the elements' crystals and molecules, whose runs had their own cutoff and k-meshes, with no correction. The electrons' responses are plain r²SCAN's. The spectrum is of independent electrons on a finer mesh, with the empty bands raised by HSE06's shift. Tauc's line is fitted where α is 30,000 to 200,000 per cm, and no gap is given where it ends well below the cells' lowest transitions. The index is at 633 nm, from ε∞ in a finite field, with that spectrum's dispersion.", "check_against_measurements": {"summary": "Against measurements on dense films and bulk glasses of oxides and oxynitrides, this method's mean error, and its root-mean-square error in a change, were: density 1% low and 5% (45 cases); Young's modulus 18% low and 21% (29 cases); index 1% high and 3% (34 cases); dielectric constant κ 3% low and 37% (76 cases); Tauc gap 13% low and 23% (31 cases, and 1 with no value). Over amorphous materials of all sorts, they were 1% high and 2% for 50 bond lengths, and 1% high and 13% for 53 coordination numbers. No formation energy or thermal conductivity was compared.", "properties": {"density": {"bar": "met", "least_change_taken_as_resolved": "12%"}, "Young's modulus": {"bar": "missed, with an error in a change of 21% (23% among films), against a bar of 11% and 64% for predicting no change", "least_change_taken_as_resolved": "26%"}, "refractive index": {"bar": "missed, with an error in a change of 4.1% among films, against a bar of 3.5% and 19% for predicting no change", "least_change_taken_as_resolved": "7%"}, "dielectric constant κ": {"bar": "missed, with an error in a change of 37% (45% among films), against a bar of 15% and 90% for predicting no change", "least_change_taken_as_resolved": "57%"}, "Tauc gap": {"bar": "missed, with an error in a change of 23%, against a bar of 9% and 39% for predicting no change", "least_change_taken_as_resolved": "26%"}, "mean bond length": {"bar": "missed, with an error in a change of 2.7% among films, against a bar of 2% and 22% for predicting no change", "least_change_taken_as_resolved": "4%"}, "mean coordination number": {"bar": "missed, with an error in a change of 13% (15% among films), against a bar of 10% and 69% for predicting no change", "least_change_taken_as_resolved": "17%"}}}, "atoms_in_the_cell": {"Hf": 22, "O": 66, "Si": 5, "Ti": 3, "Zr": 3}, "density_g_per_cm3": 7.785, "youngs_modulus_gpa": 137.428, "mean_coordination": 6.061, "mean_bond_length_angstrom": 2.049, "formation_energy_ev_per_atom": -3.537, "static_dielectric_constant": 18.436, "refractive_index": 2.073, "tauc_gap_ev": 4.516, "bulk_modulus_gpa": 85.858, "shear_modulus_gpa": 55.719, "electronic_dielectric_constant": 4.17, "hse06_gap_between_levels_at_gamma_ev": 4.436, "failures": [], "structure_from_the_learned_potential": {"cubic_cell_side_angstrom": 10.661, "positions_angstrom": {"Hf": [[2.969, 8.968, 4.291], [1.396, 5.796, 2.597], [7.783, 10.379, 8.067], [2.903, 3.116, 0.706], [0.166, 8.664, 2.39], [2.805, 4.391, 5.237], [5.591, 5.829, 10.431], [5.165, 1.12, 3.156], [0.095, 3.717, 10.22], [5.641, 8.522, 2.006], [10.102, 6.86, 9.397], [2.73, 8.317, 10.407], [2.327, 5.644, 8.459], [9.234, 4.197, 7.356], [8.314, 6.304, 1.603], [8.437, 9.332, 0.299], [5.322, 4.854, 2.854], [0.331, 0.528, 9.66], [1.168, 1.839, 6.754], [3.729, 9.5, 7.516], [5.706, 4.947, 7.35], [9.982, 1.619, 2.128]], "O": [[6.181, 1.68, 0.305], [3.828, 2.12, 9.709], [6.241, 1.125, 5.141], [1.673, 10.0, 3.034], [9.81, 10.349, 1.478], [2.261, 9.266, 6.181], [6.928, 8.687, 4.662], [8.678, 1.44, 3.536], [6.068, 6.505, 1.87], [4.704, 8.399, 6.083], [6.575, 10.411, 2.769], [9.755, 9.33, 4.066], [7.056, 8.482, 7.354], [3.793, 0.141, 4.288], [7.396, 7.072, 10.333], [0.167, 5.115, 8.382], [5.651, 0.038, 7.512], [6.643, 6.458, 5.901], [0.807, 2.276, 3.153], [4.212, 5.15, 8.783], [3.121, 7.772, 8.441], [9.32, 5.742, 5.582], [4.693, 4.801, 5.619], [1.393, 6.829, 9.853], [7.074, 4.656, 0.969], [3.34, 1.879, 2.308], [4.57, 10.28, 1.367], [8.505, 6.183, 8.133], [6.497, 4.261, 9.144], [5.72, 3.004, 3.142], [7.442, 4.218, 6.231], [10.099, 6.608, 2.665], [6.614, 9.829, 10.042], [3.339, 5.145, 3.359], [9.212, 2.95, 0.932], [9.623, 5.461, 0.103], [0.92, 1.89, 0.469], [0.677, 2.271, 8.713], [8.741, 8.548, 8.976], [2.664, 3.482, 7.398], [4.393, 4.506, 0.978], [4.398, 8.01, 3.38], [0.987, 5.019, 4.405], [3.061, 0.944, 7.472], [7.46, 5.37, 3.608], [7.502, 1.648, 7.504], [2.555, 2.431, 5.106], [5.098, 2.643, 7.295], [2.07, 4.176, 9.856], [2.047, 5.907, 6.45], [5.955, 6.697, 8.463], [1.871, 7.604, 1.736], [8.964, 0.342, 9.691], [3.819, 9.955, 9.502], [0.405, 0.008, 7.68], [8.759, 10.23, 6.313], [0.025, 7.659, 6.947], [9.016, 3.281, 9.085], [9.895, 7.963, 0.532], [0.844, 0.579, 5.18], [1.149, 7.733, 4.375], [10.425, 3.138, 6.287], [1.264, 4.276, 1.431], [4.574, 7.644, 0.34], [7.766, 8.32, 1.939], [1.297, 9.677, 10.424]], "Si": [[3.642, 2.337, 8.092], [6.095, 1.436, 6.719], [6.27, 8.065, 5.941], [7.778, 5.463, 5.169], [7.463, 7.354, 8.617]], "Ti": [[2.066, 1.206, 3.745], [5.12, 0.252, 10.447], [0.464, 6.478, 5.58]], "Zr": [[7.476, 3.096, 10.45], [0.093, 9.518, 6.004], [8.016, 10.417, 4.315]]}}, "structure_relaxed_by_dft": {"cubic_cell_side_angstrom": 10.572, "positions_angstrom": {"Hf": [[3.027, 8.786, 4.32], [1.312, 5.76, 2.638], [7.701, 10.318, 7.934], [2.897, 3.187, 0.787], [0.225, 8.683, 2.185], [2.745, 4.256, 5.2], [5.528, 5.803, 10.352], [5.238, 1.191, 2.99], [0.074, 3.718, 10.159], [5.646, 8.403, 2.234], [10.04, 6.894, 9.214], [2.75, 8.266, 10.425], [2.316, 5.616, 8.42], [9.105, 4.125, 7.327], [8.259, 6.235, 1.551], [8.236, 9.303, 0.291], [5.18, 4.963, 3.046], [0.32, 0.473, 9.673], [1.136, 1.758, 6.746], [3.705, 9.438, 7.49], [5.643, 4.883, 7.229], [9.915, 1.709, 2.156]], "O": [[5.993, 1.687, 0.634], [3.845, 2.154, 9.668], [6.199, 1.167, 4.97], [1.704, 9.864, 3.069], [9.609, 10.373, 1.477], [2.259, 9.222, 6.155], [6.68, 8.656, 4.44], [8.677, 1.498, 3.64], [6.071, 6.42, 1.895], [4.59, 8.282, 5.993], [6.667, 10.378, 2.57], [9.735, 9.199, 3.958], [6.947, 8.423, 7.194], [3.919, 0.001, 4.11], [7.274, 7.146, 10.222], [0.177, 5.068, 8.271], [5.583, 0.038, 7.304], [6.593, 6.411, 5.743], [0.916, 2.234, 3.149], [4.187, 5.049, 8.69], [3.158, 7.718, 8.433], [9.269, 5.736, 5.584], [4.686, 4.759, 5.364], [1.388, 6.832, 9.794], [7.06, 4.68, 0.754], [3.363, 1.804, 2.244], [4.528, 10.019, 1.402], [8.406, 6.126, 8.059], [6.468, 4.106, 8.924], [5.64, 3.118, 3.113], [7.38, 4.169, 6.114], [10.032, 6.646, 2.57], [6.486, 9.903, 9.826], [3.155, 4.941, 3.295], [9.061, 3.016, 0.991], [9.564, 5.489, 0.044], [0.839, 1.89, 0.518], [0.693, 2.189, 8.698], [8.601, 8.537, 8.826], [2.607, 3.456, 7.344], [4.349, 4.562, 1.017], [4.322, 7.58, 3.437], [0.918, 4.922, 4.454], [3.021, 0.932, 7.473], [7.526, 5.306, 3.516], [7.434, 1.673, 7.359], [2.622, 2.281, 5.116], [5.015, 2.633, 7.152], [2.052, 4.161, 9.809], [2.171, 5.855, 6.404], [5.88, 6.621, 8.339], [1.914, 7.514, 1.76], [8.854, 0.382, 9.595], [3.678, 9.946, 9.48], [0.391, 10.478, 7.694], [8.682, 10.095, 6.179], [0.088, 7.57, 7.05], [8.95, 3.204, 9.051], [9.784, 8.027, 0.4], [0.802, 0.542, 5.151], [1.178, 7.6, 4.452], [10.339, 3.09, 6.272], [1.175, 4.255, 1.443], [4.559, 7.553, 0.407], [7.729, 8.22, 1.941], [1.283, 9.62, 0.161]], "Si": [[3.61, 2.342, 8.054], [6.03, 1.452, 6.544], [6.161, 7.998, 5.792], [7.776, 5.412, 5.082], [7.367, 7.319, 8.497]], "Ti": [[2.13, 1.1, 3.712], [4.998, 0.27, 10.457], [0.53, 6.374, 5.65]], "Zr": [[7.359, 3.01, 10.355], [0.104, 9.392, 5.929], [8.042, 10.308, 4.157]]}}, "run_times": ["melt and quench on the learned potential PET-MAD-S 1.6 (with VASP's single points, to correct its pressure), 6 runs (99 to 102 atoms): 5,337 to 6,764 s each on 4 vCPUs (AMD EPYC).", "r²SCAN+rVV10 relaxation in VASP, 6 runs (99 to 102 atoms): 444 to 1,483 s each on 16 vCPUs (AMD EPYC, Intel Xeon).", "r²SCAN response to a field in VASP, 4 runs (99 to 102 atoms): 871 to 3,867 s each on 16 vCPUs (AMD EPYC, Intel Xeon).", "r²SCAN+rVV10 force constants in VASP, 4 runs (99 to 102 atoms): 694 to 1,059 s each on 16 vCPUs (AMD EPYC, Intel Xeon).", "r²SCAN+rVV10 elastic constants in VASP, 6 runs (99 to 102 atoms): 1,194 to 2,071 s each on 16 vCPUs (AMD EPYC, Intel Xeon).", "HSE06 levels in VASP, 4 runs (99 to 102 atoms): 153 to 322 s each on 16 vCPUs (AMD EPYC, Intel Xeon).", "r²SCAN optical spectrum in VASP, 4 runs (99 to 102 atoms): 590 to 945 s each on 16 vCPUs (AMD EPYC, Intel Xeon)."]}